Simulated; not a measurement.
{"formula": "Zn6Ga8Al", "space_group": "P-31m", "property": "optical response and colour of a metal", "method": {"name": "r²SCAN", "program": "dft", "known_error": "In our tests on 21 metals, its reflectance near 633 nm missed the measured one by 4 percentage points in the median, but by 19 to 28 in copper, TiN and AuAl₂, and in an earlier test by 38 in VN."}, "notes": ["The spectrum is that of independent particles, without local fields or spin–orbit coupling. The free electrons' damping isn't calculated, but taken as 0.1 eV. The transitions between bands are smeared by 0.1 eV, and their lifetimes, which would smooth peaks and dips, are left out.", "A reflectance is a flat surface's at normal incidence, and the colour is that of its mirror reflection in daylight. They and ε are means over polarisations. The film is free-standing and has that mean ε, and the sunlight is AM1.5G. The sphere is far smaller than the wavelength, and a value for a range is a mean over photon energy.", "The lowest plasmon is taken as the first energy at which ε₁ rises through zero with an ε₂ under 2, or under 5 if that zero is sharp. The strongest peak of energy loss can lie far higher. Over 8 eV ε₁ often grazes zero, so the plasmon can be many eV wide, and another zero could have counted. Its energy hasn't been tested against measurement."], "values": {"unscreened_plasma_energy_of_free_electrons_eV": 8.71, "least_unscreened_plasma_energy_over_polarisations_eV": 7.82, "polarisation_of_plasmon_and_onset": "along c", "lowest_plasmon_eV": 13.14, "interband_onset_eV": null, "reflectance_percent": {"450 nm": 85, "550 nm": 85, "633 nm": 84, "650 nm": 84}, "permittivity_at_633_nm": {"ε1": -37, "ε2": 28}, "interband_ε2": {"0.5 eV": 131, "0.75 eV": 70, "1 eV": 62, "1.25 eV": 43, "1.5 eV": 33, "2 eV": 25, "3 eV": 8.7, "5 eV": 1.8}, "plasmonic_quality_−ε1/ε2_at_633_nm": 1.3, "colour_CIELAB": {"L*": 94, "a*": -1, "b*": 0, "C*": 1}, "sunlight_absorbed_by_an_opaque_piece_percent": 14, "daylight_through_a_10_nm_film_percent": 11, "width_of_hyperbolic_range_eV": 0.0, "absorption_of_a_small_sphere_in_water_um2_per_um3": {"400 to 700 nm": 4.9, "700 to 1350 nm": 1.4}, "mean_interband_ε2_from_800_to_2500_nm": 61}, "structure": {"cell": {"a": 7.213, "c": 5.895}, "sites": [["Zn", "6k", 0.3364, 0, 0.1921], ["Ga", "2c", "1/3", "2/3", 0], ["Ga", "6k", 0.3298, 0, 0.6424], ["Al", "1a", 0, 0, 0]], "relaxed_in": "r²SCAN", "starting_structure": "a calculated one from the Alexandria database"}, "ground_state": {"method": "r²SCAN", "program": "dft", "energy_above_hull_meV_per_atom": 128, "magnetic_order": "none"}, "notes_on_the_results": {"notes": ["The free electrons' plasma energy is 8.71 eV (7.8 across c and 10.3 along c). The plasmon is given for light polarised along c, where the crystal conducts best. With the transitions between bands, the lowest plasmon lies at 13.14 eV, where that polarisation's ε₁ rises through zero and ε₂, with the free electrons' part, is 0.33.", "For light polarised along c, the ε₂ of the transitions between bands is already over 1 at 0.3 eV, the lowest energy that is looked at, so no onset is given. A clear window, in which it stays under 1 just above the plasmon, is looked for only where the plasmon lies under 5 eV.", "At 633 nm, by axis, ε is −33 + 35i across c and −45 + 13i along c. Depending on the polarisation, it reflects 80% across c and 92% along c, a contrast of 12 points.", "The absorption of a small sphere of it in water has no strong, clear peak between 0.5 and 5 eV, but rises to 57 μm² per μm³ by 5 eV. The sphere's plasmon needs ε₁ near −3.5 and a small ε₂."]}, "run_times": {"this_property": ["r²SCAN single point with independent-particle optics (15 atoms, 288 k-points, 169 bands, k·p interpolation between the k-points): 3.0 min on 4 vCPUs (Intel Xeon)."]}}